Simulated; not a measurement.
{"title": "Infrared bands before and after a step. Next cycle's ligand exchange, on α-cristobalite SiO₂(101) with 4.9 single silanols per nm²: first HfCl₄ binds at O–H and loses Cl as HCl; then H₂O replaces the grafted group's Cl with OH, releasing HCl (three times); and in this step ZrCl₄ binds at the grafted group's O–H and loses Cl as HCl", "sort": "next cycle's ligand exchange", "process": "Steps of this sort occur in a precursor's half-cycle of atomic layer deposition. These molecules and this surface are one of many combinations that were calculated for comparison, and need not be a working process.", "equation": "Hf–O–H* + ZrCl₄ → Hf–O–ZrCl₃* + HCl", "notation": "A star marks what is bound to the surface. The atoms before a grafted atom count the surface's hydrogens that its ligands have taken, and it may be bonded to more.", "surface": "α-cristobalite SiO₂(101) with 4.9 single silanols per nm², carrying the product of O–H* + HfCl₄ → O–HfCl₃* + HCl, and then of O–HfCl₃* + H₂O → O–HfCl₂(OH)* + HCl, and then of O–HfCl₂(OH)* + H₂O → O–HfCl(OH)₂* + HCl, and then of O–HfCl(OH)₂* + H₂O → O–Hf(OH)₃* + HCl. Its Hf atom is bonded to one O and one OH of the face's own", "molecules": ["HfCl₄, hafnium tetrachloride", "H₂O, water", "ZrCl₄, zirconium tetrachloride", "HCl, hydrogen chloride"], "series": [{"series": "on α-cristobalite SiO₂(101) with 4.9 single silanols per nm²: first HfCl₄ binds at O–H and loses Cl as HCl; then H₂O replaces the grafted group's Cl with OH, releasing HCl (three times); and in this step MCl₄ binds at the grafted group's O–H and loses Cl as HCl", "what_changes": "the central atom M", "here": "Zr"}, {"series": "on α-cristobalite SiO₂(101) with 4.9 single silanols per nm²: first HfCl₄ binds at O–H and loses Cl as HCl; then H₂O replaces the grafted group's Cl with OH, releasing HCl (three times); and in this step ZrL₄ binds at the grafted group's O–H and loses L as HL", "what_changes": "the ligand L", "here": "Cl"}, {"series": "on α-cristobalite SiO₂(101) with 4.9 single silanols per nm², at a grafted M–OH: ZrCl₄ binds at O–H and loses Cl as HCl", "what_changes": "the hydroxide or amide that is grafted beneath", "here": "Hf(OH)₃"}], "method": {"structures": "The slab was cut from the bulk crystal, with two sheets of tetrahedra. Its lowest layers are held at the bulk's places, and their cut bonds are capped with H. Its top was annealed with the learned potential PET-MAD-S 1.6, and r²SCAN+rVV10 then chose among several forms. The cell has r²SCAN+rVV10's own lattice constants. A learned potential (or in a few steps a rule) proposed the step's product, and r²SCAN+rVV10 in our DFT code relaxed it and the surface before the step. Lower forms may exist. The periodic cell is 12.86 by 12.86 Å at 99°, with about 10 Å of vacuum along z. For this record each method relaxed all but the 40 held atoms again, in that same cell, by our quasi-Newton optimiser on VASP's forces, to 0.015 eV/Å unless a doubt says otherwise.", "dft": "Plane-wave PAW DFT in VASP 6.6.1, with a cutoff of 520 eV, the Γ point alone, Gaussian smearing of 0.01 eV, a dipole correction, and no spin unless a note says so. A value is r²SCAN+rVV10's unless it names another method.", "vibrations": "Each method's force constants are from central differences of its forces, at ±0.03 Å, or ±0.015 Å for an H on C, N, O, F or another H. Only the atoms whose positions are listed move: the added and the reacting groups, some other groups whose bond to H the step stretches, shortens or turns, and some of the atoms that hold them. The others are held in place, and atoms that a translation of the slab relates share their constants.", "bands": "A band gathers nearby modes with one assignment, and gives their summed intensity and their mean wavenumber, weighted by the intensities of r²SCAN+rVV10's modes. Another method's modes, and those with every moving H replaced by D, are matched by overlap, and left out where that is poor. Modes under 300 cm⁻¹ aren't given, nor the slab's own, nor most that are dark because like groups move out of phase. A band's coupling is the kinetic energy that the held neighbours would have as free masses, as a share of its own. It's stated from 4%, where the band is less sure, and the band is left out from 8%, or from 30% for a ligand's own motion. Some that are given still lie among the slab's own phonons, and would mix with them.", "assignments": "Our code makes the assignments, by each bond's share of the potential energy and the bends' kinetic energies. Shares are rough for bends, and for bonds in a ring or a bridge, so a name with a share under half is unsure too. “On” lists a group's bonded neighbours, and a dash says nothing of a bond's order. Symmetric and antisymmetric compare a bridge's bonds to like atoms, and otherwise the like bonds of the atom that is named first. A skeletal bend changes the directions of the named atom's bonds to heavy atoms. Its share is scaled down above 1100 cm⁻¹, where such motion is mostly recoil. A group is called hydrogen-bonded if its H points towards a C, N, O or F within 2.2 Å, and weakly so within 2.6 Å. Those limits are 2.3 and 2.9 Å for a heavier chalcogen or halogen, and 1.8 and 2.05 Å for a hydride. A force constant is the Cartesian one between the bond's two atoms, along the bond, and not a valence one.", "intensities": "An intensity is the usual double-harmonic one, per mole of cells, for only the named directions of the field. The normal one is from the slope of the whole cell's dipole, so it includes the slab's screening, and is that for a field in the vacuum. The in-plane one sums both directions, from PBEsol's Born charges by perturbation theory, with no dipole correction. These are rough on so few k-points, and what their sum misses zero by is taken off the slab's own heavy atoms. ", "anharmonicity": "“With anharmonicity” is an estimate for stretches of H, which takes each bond as a Morse oscillator whose exponent is from DFT's forces at ±0.06 Å, with one exponent for all of a carbon's H. It's rough for hydrogen-bonded groups."}, "known_errors": ["Against 27 measured bands of groups on oxides and nitrides, mostly as powders or films, r²SCAN+rVV10's wavenumbers (with anharmonicity for stretches of H, and otherwise harmonic) are a median 1.5% off, or 27 cm⁻¹, with 11 too high. 25 are within 6%, and the worst is 9% off. Of 24 differences of 20 cm⁻¹ or more between like bands, 19 have the right sign, and their median error is 60%. 2 more measured bands couldn't be matched with a calculated one. 1 hadn't finished, and couldn't turn the verdict. That missed our marks, which were a median of 2.5%, nine in ten within 6%, four signs in five, and differences to 50%.", "Intensities weren't checked on surfaces. In 21 measured bands of 8 small gases, r²SCAN+rVV10's are a median 18% off, and lie between 0.7 and 1.6 times the measured ones, which are themselves unsure by 10 to 20%.", "On 10 structures, letting one more shell of atoms move moved the bands above 1200 cm⁻¹ by a median of under 0.1% (at most 0.9%), and moved or split the lower ones by a median 0.7% (at most 7.4%). The former's intensities of over 10 km/mol changed by a median of under 1% (at most 87%).", "On 10 structures, a cutoff of 800 eV with finer grids (or on a metal a finer k-mesh and semicore shells) moved the bands above 1200 cm⁻¹ by a median 0.4% (at most 0.9%), and moved or split the lower ones by a median 0.2% (at most 2.1%). The former's intensities of over 10 km/mol changed by a median 3% (at most 25%).", "Wavenumbers are unscaled, and are for this one structure at rest, with its periodic images moving in phase. Overtones, Fermi resonances, line widths, temperature, other conformers and sites, and coupling to groups that are held are all left out."], "before_the_step": {"moving_atoms": "HfSi₈H₁₀O₁₁", "modes_given": "32 of 90", "bands": [{"assignment": "O–H stretch of OH on Hf", "at": "O117", "modes": 1, "harmonic_per_cm": {"r²SCAN+rVV10": 3928, "rev-vdW-DF2": 3804, "PBEsol": 3828}, "with_anharmonicity_per_cm": 3743, "harmonic_with_D_per_cm": 2864, "normal_intensity_km_per_mol": {"r²SCAN+rVV10": 100, "rev-vdW-DF2": 99, "PBEsol": 110}, "in_plane_intensity_km_per_mol": {"PBEsol": 78}, "bond_Å": {"r²SCAN+rVV10": 0.954, "rev-vdW-DF2": 0.964, "PBEsol": 0.964}, "force_constant_eV_per_Å2": 53.3}, {"assignment": "O–H stretch of OH on Hf", "at": "O114", "modes": 1, "harmonic_per_cm": {"r²SCAN+rVV10": 3852, "rev-vdW-DF2": 3728, "PBEsol": 3752}, "with_anharmonicity_per_cm": 3667, "harmonic_with_D_per_cm": 2806, "normal_intensity_km_per_mol": {"r²SCAN+rVV10": 0.3, "rev-vdW-DF2": 0.6, "PBEsol": 0.8}, "in_plane_intensity_km_per_mol": {"PBEsol": 140}, "bond_Å": {"r²SCAN+rVV10": 0.959, "rev-vdW-DF2": 0.969, "PBEsol": 0.969}, "force_constant_eV_per_Å2": 51.2}, {"assignment": "O–H stretch of OH on Hf", "at": "O111", "modes": 1, "harmonic_per_cm": {"r²SCAN+rVV10": 3807, "rev-vdW-DF2": 3683, "PBEsol": 3709}, "with_anharmonicity_per_cm": 3623, "harmonic_with_D_per_cm": 2771, "normal_intensity_km_per_mol": {"r²SCAN+rVV10": 20, "rev-vdW-DF2": 18, "PBEsol": 23}, "in_plane_intensity_km_per_mol": {"PBEsol": 51}, "bond_Å": {"r²SCAN+rVV10": 0.962, "rev-vdW-DF2": 0.973, "PBEsol": 0.973}, "force_constant_eV_per_Å2": 49.6}, {"assignment": "O–H stretch of OH on Si", "at": "O106", "modes": 1, "harmonic_per_cm": {"r²SCAN+rVV10": 3795, "rev-vdW-DF2": 3654, "PBEsol": 3670}, "with_anharmonicity_per_cm": 3608, "harmonic_with_D_per_cm": 2763, "normal_intensity_km_per_mol": {"r²SCAN+rVV10": 7.2, "rev-vdW-DF2": 6.3, "PBEsol": 6.7}, "in_plane_intensity_km_per_mol": {"PBEsol": 200}, "bond_Å": {"r²SCAN+rVV10": 0.963, "rev-vdW-DF2": 0.974, "PBEsol": 0.975}, "force_constant_eV_per_Å2": 49.3}, {"assignment": "O–H stretch of weakly hydrogen-bonded OH on Si", "at": "O99 O107", "modes": 2, "harmonic_per_cm": {"r²SCAN+rVV10": 3762, "rev-vdW-DF2": 3623, "PBEsol": 3605}, "range_per_cm": [3747, 3777], "by_field_per_cm": {"normal": 3750, "in_plane": 3763}, "with_anharmonicity_per_cm": 3571, "harmonic_with_D_per_cm": 2740, "normal_intensity_km_per_mol": {"r²SCAN+rVV10": 17, "rev-vdW-DF2": 16, "PBEsol": 13}, "in_plane_intensity_km_per_mol": {"PBEsol": 670}, "bond_Å": {"r²SCAN+rVV10": 0.965, "rev-vdW-DF2": 0.976, "PBEsol": 0.978}, "force_constant_eV_per_Å2": 48.7, "hydrogen_bond": "2.52 Å from H to O"}, {"assignment": "O–H stretch of OH on Hf and Si", "at": "O104", "modes": 1, "harmonic_per_cm": {"r²SCAN+rVV10": 3693, "rev-vdW-DF2": 3574, "PBEsol": 3541}, "with_anharmonicity_per_cm": 3501, "harmonic_with_D_per_cm": 2688, "normal_intensity_km_per_mol": {"r²SCAN+rVV10": 15, "rev-vdW-DF2": 13, "PBEsol": 23}, "in_plane_intensity_km_per_mol": {"PBEsol": 170}, "bond_Å": {"r²SCAN+rVV10": 0.969, "rev-vdW-DF2": 0.979, "PBEsol": 0.982}, "force_constant_eV_per_Å2": 46.2}, {"assignment": "O–H stretch of weakly hydrogen-bonded OH on Si", "at": "O100", "modes": 1, "harmonic_per_cm": {"r²SCAN+rVV10": 3683, "rev-vdW-DF2": 3530, "PBEsol": 3479}, "with_anharmonicity_per_cm": 3484, "harmonic_with_D_per_cm": 2683, "normal_intensity_km_per_mol": {"r²SCAN+rVV10": 16, "rev-vdW-DF2": 15, "PBEsol": 14}, "in_plane_intensity_km_per_mol": {"PBEsol": 530}, "bond_Å": {"r²SCAN+rVV10": 0.969, "rev-vdW-DF2": 0.981, "PBEsol": 0.985}, "force_constant_eV_per_Å2": 46.8, "hydrogen_bond": "2.29 Å from H to O"}, {"assignment": "O–H stretch of hydrogen-bonded OH on Si", "at": "O97 O105", "modes": 2, "harmonic_per_cm": {"r²SCAN+rVV10": 3338, "rev-vdW-DF2": 3206, "PBEsol": 3069}, "range_per_cm": [3330, 3359], "by_field_per_cm": {"normal": 3355, "in_plane": 3336}, "with_anharmonicity_per_cm": 3072, "harmonic_with_D_per_cm": 2438, "normal_intensity_km_per_mol": {"r²SCAN+rVV10": 450, "rev-vdW-DF2": 450, "PBEsol": 540}, "in_plane_intensity_km_per_mol": {"PBEsol": 3500}, "bond_Å": {"r²SCAN+rVV10": 0.983, "rev-vdW-DF2": 0.995, "PBEsol": 1.004}, "force_constant_eV_per_Å2": 39.5, "hydrogen_bond": "1.77 Å from H to O"}, {"assignment": "bend of OH on Si", "at": "O105", "modes": 1, "harmonic_per_cm": {"r²SCAN+rVV10": 1088, "rev-vdW-DF2": 1074, "PBEsol": 1108}, "harmonic_with_D_per_cm": 809, "normal_intensity_km_per_mol": {"r²SCAN+rVV10": 47, "rev-vdW-DF2": 34, "PBEsol": 28}, "in_plane_intensity_km_per_mol": {"PBEsol": 43}}, {"assignment": "Si–O stretch of O on Hf and Si", "at": "O98", "share_percent": 48, "mixed_with": "Hf–O stretch of O on Hf and Si (17%)", "modes": 1, "harmonic_per_cm": {"r²SCAN+rVV10": 1053, "rev-vdW-DF2": 1022, "PBEsol": 1037}, "harmonic_with_D_per_cm": 1048, "normal_intensity_km_per_mol": {"r²SCAN+rVV10": 490, "rev-vdW-DF2": 470, "PBEsol": 250}, "in_plane_intensity_km_per_mol": {"PBEsol": 31}, "bond_Å": {"r²SCAN+rVV10": 1.608, "rev-vdW-DF2": 1.621, "PBEsol": 1.619}, "force_constant_eV_per_Å2": 26.6}, {"assignment": "bend of OH on Hf and Si", "at": "O104", "share_percent": 34, "mixed_with": "Si–O stretch of OH on Si (24%); bend of OH on Si (16%)", "modes": 2, "harmonic_per_cm": {"r²SCAN+rVV10": 1004, "rev-vdW-DF2": 980, "PBEsol": 973}, "range_per_cm": [998, 1016], "by_field_per_cm": {"normal": 998, "in_plane": 1005}, "normal_intensity_km_per_mol": {"r²SCAN+rVV10": 34, "rev-vdW-DF2": 27, "PBEsol": 280}, "in_plane_intensity_km_per_mol": {"PBEsol": 360}}, {"assignment": "bend of OH on Si", "at": "O100", "share_percent": 66, "mixed_with": "Si–O stretch of OH on Si (18%); motion of the slab's own bonds (15%)", "modes": 1, "harmonic_per_cm": {"r²SCAN+rVV10": 987, "rev-vdW-DF2": 977, "PBEsol": 991}, "normal_intensity_km_per_mol": {"r²SCAN+rVV10": 5.4, "rev-vdW-DF2": 3.1, "PBEsol": 5.5}, "in_plane_intensity_km_per_mol": {"PBEsol": 88}}, {"assignment": "Si–O stretch of OH on Si", "at": "O97 O99 O100 O105 O106 O107", "share_percent": 60, "mixed_with": "motion of the slab's own bonds (19%); bend of OH on Si (18%)", "modes": 7, "harmonic_per_cm": {"r²SCAN+rVV10": 937, "rev-vdW-DF2": 914, "PBEsol": 926}, "range_per_cm": [891, 981], "harmonic_with_D_per_cm": 926, "normal_intensity_km_per_mol": {"r²SCAN+rVV10": 430, "rev-vdW-DF2": 440, "PBEsol": 360}, "in_plane_intensity_km_per_mol": {"PBEsol": 670}, "bond_Å": {"r²SCAN+rVV10": 1.62, "rev-vdW-DF2": 1.634, "PBEsol": 1.629}, "force_constant_eV_per_Å2": 27.8}, {"assignment": "bend of OH on Si", "at": "O99 O106", "share_percent": 52, "mixed_with": "Si–O stretch of OH on Si (30%); motion of the slab's own bonds (16%)", "modes": 2, "harmonic_per_cm": {"r²SCAN+rVV10": 886, "rev-vdW-DF2": 867, "PBEsol": 876}, "range_per_cm": [876, 903], "by_field_per_cm": {"normal": 903, "in_plane": 879}, "normal_intensity_km_per_mol": {"r²SCAN+rVV10": 54, "rev-vdW-DF2": 0.4, "PBEsol": 29}, "in_plane_intensity_km_per_mol": {"PBEsol": 150}}, {"assignment": "Si–O stretch of OH on Hf and Si", "at": "O104", "share_percent": 47, "mixed_with": "torsion of OH on Si (17%)", "modes": 2, "harmonic_per_cm": {"r²SCAN+rVV10": 843, "rev-vdW-DF2": 821, "PBEsol": 839}, "range_per_cm": [839, 857], "by_field_per_cm": {"normal": 855, "in_plane": 842}, "normal_intensity_km_per_mol": {"r²SCAN+rVV10": 20, "rev-vdW-DF2": 18, "PBEsol": 20}, "in_plane_intensity_km_per_mol": {"PBEsol": 240}, "bond_Å": {"r²SCAN+rVV10": 1.668, "rev-vdW-DF2": 1.682, "PBEsol": 1.679}, "force_constant_eV_per_Å2": 19.9}, {"assignment": "torsion of OH on Si", "at": "O105", "share_percent": 76, "modes": 1, "harmonic_per_cm": {"r²SCAN+rVV10": 814, "rev-vdW-DF2": 799, "PBEsol": 869}, "normal_intensity_km_per_mol": {"r²SCAN+rVV10": 16, "rev-vdW-DF2": 18, "PBEsol": 13}, "in_plane_intensity_km_per_mol": {"PBEsol": 130}}, {"assignment": "Hf–O stretch of OH on Hf", "at": "O114", "share_percent": 51, "mixed_with": "bend of OH on Hf (31%)", "coupling_percent": 4, "modes": 1, "harmonic_per_cm": {"r²SCAN+rVV10": 616, "rev-vdW-DF2": 609, "PBEsol": 618}, "normal_intensity_km_per_mol": {"r²SCAN+rVV10": 0.7, "rev-vdW-DF2": 0.7, "PBEsol": 0.9}, "in_plane_intensity_km_per_mol": {"PBEsol": 120}, "bond_Å": {"r²SCAN+rVV10": 1.987, "rev-vdW-DF2": 1.998, "PBEsol": 1.993}, "force_constant_eV_per_Å2": 17.2}, {"assignment": "Hf–O stretch of OH on Hf", "at": "O111 O114", "share_percent": 61, "mixed_with": "bend of OH on Hf (17%)", "modes": 2, "harmonic_per_cm": {"r²SCAN+rVV10": 546, "rev-vdW-DF2": 531, "PBEsol": 531}, "range_per_cm": [536, 551], "by_field_per_cm": {"normal": 538, "in_plane": 546}, "normal_intensity_km_per_mol": {"r²SCAN+rVV10": 13, "rev-vdW-DF2": 5.2, "PBEsol": 2.2}, "in_plane_intensity_km_per_mol": {"PBEsol": 440}, "bond_Å": {"r²SCAN+rVV10": 2.016, "rev-vdW-DF2": 2.028, "PBEsol": 2.028}, "force_constant_eV_per_Å2": 15.1}, {"assignment": "bend of OH on Hf and Si", "at": "O104", "share_percent": 62, "coupling_percent": 8, "modes": 1, "harmonic_per_cm": {"r²SCAN+rVV10": 521, "rev-vdW-DF2": 498, "PBEsol": 545}, "normal_intensity_km_per_mol": {"r²SCAN+rVV10": 16, "rev-vdW-DF2": 22, "PBEsol": 20}, "in_plane_intensity_km_per_mol": {"PBEsol": 140}}, {"assignment": "torsion of OH on Hf", "at": "O111", "share_percent": 76, "coupling_percent": 14, "modes": 1, "harmonic_per_cm": {"r²SCAN+rVV10": 429, "rev-vdW-DF2": 419, "PBEsol": 419}, "harmonic_with_D_per_cm": 327, "normal_intensity_km_per_mol": {"r²SCAN+rVV10": 24, "rev-vdW-DF2": 18, "PBEsol": 12}, "in_plane_intensity_km_per_mol": {"PBEsol": 10}}], "strongest_left_out_for_their_coupling": ["torsion of OH on Si", "torsion of OH on Hf", "Hf–O stretch of OH on Hf and Si", "skeletal bend at Hf on five O", "Hf–O stretch of O on Hf and Si"], "agreement": "rev-vdW-DF2's wavenumbers lie a mean 2.8% below r²SCAN+rVV10's, and it agrees on the order of 46 of 46 pairs of bands 20 to 200 cm⁻¹ apart. PBEsol's wavenumbers lie a mean 1.6% below r²SCAN+rVV10's, and it agrees on the order of 44 of 46 pairs of bands 20 to 200 cm⁻¹ apart.", "positions_Å": "Si73 4.95 7.44 11.15; Si74 1.25 10.60 11.10; Si75 -6.23 16.99 11.13; Si76 -2.43 13.81 11.12; Si81 5.07 12.34 11.45; Si82 1.31 15.46 11.54; Si83 8.80 9.13 11.55; Si84 -2.42 18.60 11.50; O97 5.20 8.00 12.64; O98 1.51 11.19 12.57; O99 -6.10 17.59 12.63; O100 -2.20 14.47 12.59; H101 4.61 8.60 13.14; H102 -5.22 17.80 12.95; H103 -1.29 14.44 12.92; O104 4.75 11.67 12.94; O105 0.97 14.81 12.98; O106 8.65 8.49 13.03; O107 -2.75 17.89 12.92; H108 7.86 7.96 13.19; H109 -2.42 16.99 13.05; Hf110 2.72 11.39 14.08; O111 3.86 9.73 14.28; H112 5.29 10.90 13.21; H113 3.62 9.13 15.00; O114 2.93 13.36 14.26; H115 1.67 14.31 13.47; H116 3.70 13.93 14.29; O117 1.65 11.02 15.63; H118 1.05 11.32 16.31"}, "after_the_step": {"moving_atoms": "HfZrSi₈H₉O₁₁Cl₃", "modes_given": "34 of 99", "bands": [{"assignment": "O–H stretch of OH on Hf", "at": "O114", "modes": 1, "harmonic_per_cm": {"r²SCAN+rVV10": 3861, "rev-vdW-DF2": 3736, "PBEsol": 3754}, "with_anharmonicity_per_cm": 3675, "harmonic_with_D_per_cm": 2813, "normal_intensity_km_per_mol": {"r²SCAN+rVV10": 32, "rev-vdW-DF2": 31, "PBEsol": 35}, "in_plane_intensity_km_per_mol": {"PBEsol": 160}, "bond_Å": {"r²SCAN+rVV10": 0.958, "rev-vdW-DF2": 0.969, "PBEsol": 0.969}, "force_constant_eV_per_Å2": 51.3}, {"assignment": "O–H stretch of OH on Si", "at": "O106", "modes": 1, "harmonic_per_cm": {"r²SCAN+rVV10": 3811, "rev-vdW-DF2": 3665, "PBEsol": 3652}, "with_anharmonicity_per_cm": 3623, "harmonic_with_D_per_cm": 2776, "normal_intensity_km_per_mol": {"r²SCAN+rVV10": 3.6, "rev-vdW-DF2": 2.3, "PBEsol": 1.0}, "in_plane_intensity_km_per_mol": {"PBEsol": 320}, "bond_Å": {"r²SCAN+rVV10": 0.962, "rev-vdW-DF2": 0.974, "PBEsol": 0.975}, "force_constant_eV_per_Å2": 49.9}, {"assignment": "O–H stretch of OH on Hf and Zr", "at": "O117", "modes": 1, "harmonic_per_cm": {"r²SCAN+rVV10": 3797, "rev-vdW-DF2": 3669, "PBEsol": 3685}, "with_anharmonicity_per_cm": 3610, "harmonic_with_D_per_cm": 2765, "normal_intensity_km_per_mol": {"r²SCAN+rVV10": 2.4, "rev-vdW-DF2": 1.1, "PBEsol": 0.6}, "in_plane_intensity_km_per_mol": {"PBEsol": 120}, "bond_Å": {"r²SCAN+rVV10": 0.963, "rev-vdW-DF2": 0.973, "PBEsol": 0.974}, "force_constant_eV_per_Å2": 49.4}, {"assignment": "O–H stretch of weakly hydrogen-bonded OH on Si", "at": "O99 O100", "modes": 2, "harmonic_per_cm": {"r²SCAN+rVV10": 3763, "rev-vdW-DF2": 3615, "PBEsol": 3610}, "range_per_cm": [3748, 3778], "with_anharmonicity_per_cm": 3571, "harmonic_with_D_per_cm": 2741, "normal_intensity_km_per_mol": {"r²SCAN+rVV10": 27, "rev-vdW-DF2": 23, "PBEsol": 21}, "in_plane_intensity_km_per_mol": {"PBEsol": 530}, "bond_Å": {"r²SCAN+rVV10": 0.965, "rev-vdW-DF2": 0.977, "PBEsol": 0.978}, "force_constant_eV_per_Å2": 48.7, "hydrogen_bond": "2.59 Å from H to O"}, {"assignment": "O–H stretch of weakly hydrogen-bonded OH on Si", "at": "O107", "modes": 1, "harmonic_per_cm": {"r²SCAN+rVV10": 3695, "rev-vdW-DF2": 3549, "PBEsol": 3538}, "with_anharmonicity_per_cm": 3493, "harmonic_with_D_per_cm": 2690, "normal_intensity_km_per_mol": {"r²SCAN+rVV10": 160, "rev-vdW-DF2": 180, "PBEsol": 210}, "in_plane_intensity_km_per_mol": {"PBEsol": 500}, "bond_Å": {"r²SCAN+rVV10": 0.968, "rev-vdW-DF2": 0.979, "PBEsol": 0.981}, "force_constant_eV_per_Å2": 46.7, "hydrogen_bond": "2.42 Å from H to Cl"}, {"assignment": "O–H stretch of weakly hydrogen-bonded OH on Si", "at": "O97", "modes": 1, "harmonic_per_cm": {"r²SCAN+rVV10": 3634, "rev-vdW-DF2": 3479, "PBEsol": 3391}, "with_anharmonicity_per_cm": 3424, "harmonic_with_D_per_cm": 2646, "normal_intensity_km_per_mol": {"r²SCAN+rVV10": 170, "rev-vdW-DF2": 190, "PBEsol": 340}, "in_plane_intensity_km_per_mol": {"PBEsol": 290}, "bond_Å": {"r²SCAN+rVV10": 0.971, "rev-vdW-DF2": 0.983, "PBEsol": 0.988}, "force_constant_eV_per_Å2": 45.1, "hydrogen_bond": "2.37 Å from H to Cl"}, {"assignment": "O–H stretch of weakly hydrogen-bonded OH on Hf and Si", "at": "O104", "modes": 1, "harmonic_per_cm": {"r²SCAN+rVV10": 3550, "rev-vdW-DF2": 3420, "PBEsol": 3436}, "with_anharmonicity_per_cm": 3348, "harmonic_with_D_per_cm": 2585, "normal_intensity_km_per_mol": {"r²SCAN+rVV10": 0.8, "rev-vdW-DF2": 5.4, "PBEsol": 6.9}, "in_plane_intensity_km_per_mol": {"PBEsol": 380}, "bond_Å": {"r²SCAN+rVV10": 0.978, "rev-vdW-DF2": 0.989, "PBEsol": 0.99}, "force_constant_eV_per_Å2": 43.1, "hydrogen_bond": "2.31 Å from H to O"}, {"assignment": "O–H stretch of hydrogen-bonded OH on Si", "at": "O105", "modes": 1, "harmonic_per_cm": {"r²SCAN+rVV10": 3539, "rev-vdW-DF2": 3396, "PBEsol": 3299}, "with_anharmonicity_per_cm": 3307, "harmonic_with_D_per_cm": 2581, "normal_intensity_km_per_mol": {"r²SCAN+rVV10": 140, "rev-vdW-DF2": 140, "PBEsol": 180}, "in_plane_intensity_km_per_mol": {"PBEsol": 1300}, "bond_Å": {"r²SCAN+rVV10": 0.974, "rev-vdW-DF2": 0.986, "PBEsol": 0.992}, "force_constant_eV_per_Å2": 43.6, "hydrogen_bond": "1.88 Å from H to O"}, {"assignment": "bend of OH on Hf and Si", "at": "O104", "modes": 1, "harmonic_per_cm": {"r²SCAN+rVV10": 1113, "rev-vdW-DF2": 1092, "PBEsol": 1059}, "harmonic_with_D_per_cm": 870, "normal_intensity_km_per_mol": {"r²SCAN+rVV10": 150, "rev-vdW-DF2": 120, "PBEsol": 240}, "in_plane_intensity_km_per_mol": {"PBEsol": 100}}, {"assignment": "Si–O stretch of O on Hf and Si", "at": "O98", "share_percent": 51, "mixed_with": "Hf–O stretch of O on Hf and Si (22%)", "modes": 1, "harmonic_per_cm": {"r²SCAN+rVV10": 1031, "rev-vdW-DF2": 999, "PBEsol": 1013}, "harmonic_with_D_per_cm": 1034, "normal_intensity_km_per_mol": {"r²SCAN+rVV10": 310, "rev-vdW-DF2": 300, "PBEsol": 210}, "in_plane_intensity_km_per_mol": {"PBEsol": 210}, "bond_Å": {"r²SCAN+rVV10": 1.618, "rev-vdW-DF2": 1.63, "PBEsol": 1.626}, "force_constant_eV_per_Å2": 24.5}, {"assignment": "Si–O stretch of OH on Si", "at": "O97 O99 O100 O105 O106 O107", "share_percent": 58, "mixed_with": "motion of the slab's own bonds (21%); bend of OH on Si (19%)", "modes": 6, "harmonic_per_cm": {"r²SCAN+rVV10": 971, "rev-vdW-DF2": 951, "PBEsol": 962}, "range_per_cm": [953, 1002], "by_field_per_cm": {"normal": 974, "in_plane": 969}, "harmonic_with_D_per_cm": 947, "normal_intensity_km_per_mol": {"r²SCAN+rVV10": 110, "rev-vdW-DF2": 67, "PBEsol": 98}, "in_plane_intensity_km_per_mol": {"PBEsol": 300}, "bond_Å": {"r²SCAN+rVV10": 1.619, "rev-vdW-DF2": 1.632, "PBEsol": 1.627}, "force_constant_eV_per_Å2": 28.2}, {"assignment": "Si–O stretch of OH on Si", "at": "O97", "share_percent": 45, "mixed_with": "bend of OH on Si (34%); motion of the slab's own bonds (18%)", "modes": 1, "harmonic_per_cm": {"r²SCAN+rVV10": 912, "rev-vdW-DF2": 889, "PBEsol": 897}, "normal_intensity_km_per_mol": {"r²SCAN+rVV10": 2.1, "rev-vdW-DF2": 0.2, "PBEsol": 64}, "in_plane_intensity_km_per_mol": {"PBEsol": 37}, "bond_Å": {"r²SCAN+rVV10": 1.627, "rev-vdW-DF2": 1.64, "PBEsol": 1.633}, "force_constant_eV_per_Å2": 26.4}, {"assignment": "bend of OH on Si", "at": "O99 O100 O105 O106 O107", "share_percent": 53, "mixed_with": "Si–O stretch of OH on Si (30%); motion of the slab's own bonds (16%)", "modes": 5, "harmonic_per_cm": {"r²SCAN+rVV10": 907, "rev-vdW-DF2": 887, "PBEsol": 897}, "range_per_cm": [863, 932], "by_field_per_cm": {"normal": 911, "in_plane": 904}, "normal_intensity_km_per_mol": {"r²SCAN+rVV10": 330, "rev-vdW-DF2": 320, "PBEsol": 230}, "in_plane_intensity_km_per_mol": {"PBEsol": 690}}, {"assignment": "Si–O stretch of OH on Hf and Si", "at": "O104", "coupling_percent": 5, "modes": 1, "harmonic_per_cm": {"r²SCAN+rVV10": 818, "rev-vdW-DF2": 787, "PBEsol": 802}, "harmonic_with_D_per_cm": 791, "normal_intensity_km_per_mol": {"r²SCAN+rVV10": 7.4, "rev-vdW-DF2": 5.6, "PBEsol": 0.7}, "in_plane_intensity_km_per_mol": {"PBEsol": 270}, "bond_Å": {"r²SCAN+rVV10": 1.686, "rev-vdW-DF2": 1.7, "PBEsol": 1.694}, "force_constant_eV_per_Å2": 17.3}, {"assignment": "bend of OH on Hf and Zr", "at": "O117", "modes": 1, "harmonic_per_cm": {"r²SCAN+rVV10": 774, "rev-vdW-DF2": 759, "PBEsol": 743}, "normal_intensity_km_per_mol": {"r²SCAN+rVV10": 44, "rev-vdW-DF2": 44, "PBEsol": 61}, "in_plane_intensity_km_per_mol": {"PBEsol": 360}}, {"assignment": "Hf–O stretch of OH on Hf", "at": "O114", "share_percent": 58, "mixed_with": "Zr–O stretch of O on Hf and Zr (19%)", "coupling_percent": 6, "modes": 1, "harmonic_per_cm": {"r²SCAN+rVV10": 637, "rev-vdW-DF2": 622, "PBEsol": 632}, "harmonic_with_D_per_cm": 624, "normal_intensity_km_per_mol": {"r²SCAN+rVV10": 9.8, "rev-vdW-DF2": 4.2, "PBEsol": 3.9}, "in_plane_intensity_km_per_mol": {"PBEsol": 510}, "bond_Å": {"r²SCAN+rVV10": 1.958, "rev-vdW-DF2": 1.97, "PBEsol": 1.961}, "force_constant_eV_per_Å2": 20.3}, {"assignment": "Zr–O stretch of O on Hf and Zr", "at": "O111", "share_percent": 36, "mixed_with": "Hf–O stretch of O on Hf and Zr (26%)", "coupling_percent": 5, "modes": 1, "harmonic_per_cm": {"r²SCAN+rVV10": 624, "rev-vdW-DF2": 606, "PBEsol": 613}, "harmonic_with_D_per_cm": 608, "normal_intensity_km_per_mol": {"r²SCAN+rVV10": 21, "rev-vdW-DF2": 21, "PBEsol": 14}, "in_plane_intensity_km_per_mol": {"PBEsol": 47}, "bond_Å": {"r²SCAN+rVV10": 1.948, "rev-vdW-DF2": 1.957, "PBEsol": 1.944}, "force_constant_eV_per_Å2": 16.5}, {"assignment": "Hf–O stretch of OH on Hf and Zr", "at": "O117", "share_percent": 30, "mixed_with": "skeletal bend at Zr on three Cl and two O (20%)", "modes": 1, "harmonic_per_cm": {"r²SCAN+rVV10": 534, "rev-vdW-DF2": 522}, "normal_intensity_km_per_mol": {"r²SCAN+rVV10": 1.3, "rev-vdW-DF2": 1.4}, "bond_Å": {"r²SCAN+rVV10": 2.067, "rev-vdW-DF2": 2.078, "PBEsol": 2.067}, "force_constant_eV_per_Å2": 10.7}, {"assignment": "torsion of OH on Si", "at": "O97", "share_percent": 49, "coupling_percent": 4, "modes": 1, "harmonic_per_cm": {"r²SCAN+rVV10": 511, "rev-vdW-DF2": 507}, "normal_intensity_km_per_mol": {"r²SCAN+rVV10": 0.3, "rev-vdW-DF2": 0.1}}, {"assignment": "bend of OH on Hf and Zr", "at": "O117", "share_percent": 60, "mixed_with": "Hf–O stretch of OH on Hf and Zr (31%)", "modes": 1, "harmonic_per_cm": {"r²SCAN+rVV10": 478, "rev-vdW-DF2": 461, "PBEsol": 460}, "normal_intensity_km_per_mol": {"r²SCAN+rVV10": 94, "rev-vdW-DF2": 88, "PBEsol": 85}, "in_plane_intensity_km_per_mol": {"PBEsol": 52}}, {"assignment": "bend of OH on Hf", "at": "O114", "share_percent": 67, "mixed_with": "torsion of OH on Si (21%)", "modes": 1, "harmonic_per_cm": {"r²SCAN+rVV10": 468, "rev-vdW-DF2": 468, "PBEsol": 490}, "harmonic_with_D_per_cm": 361, "normal_intensity_km_per_mol": {"r²SCAN+rVV10": 9.0, "rev-vdW-DF2": 6.3, "PBEsol": 8.7}, "in_plane_intensity_km_per_mol": {"PBEsol": 81}}, {"assignment": "antisymmetric Zr–Cl stretch of Cl on Zr", "at": "Cl120", "modes": 1, "harmonic_per_cm": {"r²SCAN+rVV10": 410, "rev-vdW-DF2": 401, "PBEsol": 408}, "harmonic_with_D_per_cm": 417, "normal_intensity_km_per_mol": {"r²SCAN+rVV10": 48, "rev-vdW-DF2": 41, "PBEsol": 39}, "in_plane_intensity_km_per_mol": {"PBEsol": 14}, "bond_Å": {"r²SCAN+rVV10": 2.351, "rev-vdW-DF2": 2.354, "PBEsol": 2.339}, "force_constant_eV_per_Å2": 13.8}, {"assignment": "torsion of OH on Hf", "at": "O114", "share_percent": 51, "mixed_with": "antisymmetric Zr–Cl stretch of Cl on Zr (25%)", "coupling_percent": 20, "modes": 1, "harmonic_per_cm": {"r²SCAN+rVV10": 333, "rev-vdW-DF2": 328, "PBEsol": 337}, "normal_intensity_km_per_mol": {"r²SCAN+rVV10": 11, "rev-vdW-DF2": 6.6, "PBEsol": 5.8}, "in_plane_intensity_km_per_mol": {"PBEsol": 27}}, {"assignment": "Zr–Cl stretch of Cl on Zr", "at": "Cl123", "share_percent": 55, "coupling_percent": 26, "modes": 1, "harmonic_per_cm": {"r²SCAN+rVV10": 309, "rev-vdW-DF2": 300, "PBEsol": 300}, "normal_intensity_km_per_mol": {"r²SCAN+rVV10": 0.9, "rev-vdW-DF2": 0.1, "PBEsol": 0.5}, "in_plane_intensity_km_per_mol": {"PBEsol": 74}, "bond_Å": {"r²SCAN+rVV10": 2.428, "rev-vdW-DF2": 2.433, "PBEsol": 2.422}, "force_constant_eV_per_Å2": 9.1}], "strongest_left_out_for_their_coupling": ["torsion of OH on Si", "Hf–O stretch of O on Hf and Zr", "Hf–O stretch of O on Hf and Si", "bend of OH on Hf and Si", "Zr–O stretch of OH on Hf and Zr", "skeletal bend at Hf on five O"], "agreement": "rev-vdW-DF2's wavenumbers lie a mean 2.8% below r²SCAN+rVV10's, and it agrees on the order of 60 of 60 pairs of bands 20 to 200 cm⁻¹ apart. PBEsol's wavenumbers lie a mean 2.5% below r²SCAN+rVV10's, and it agrees on the order of 47 of 48 pairs of bands 20 to 200 cm⁻¹ apart.", "positions_Å": "Si73 4.96 7.44 11.08; Si74 1.26 10.58 11.02; Si75 -4.13 4.25 11.13; Si76 -2.48 13.74 11.14; Si81 5.07 12.20 11.44; Si82 1.35 15.42 11.56; Si83 8.84 9.04 11.56; Si84 -0.30 5.93 11.56; O97 5.07 8.28 12.46; O98 1.54 11.24 12.48; O99 -3.99 4.91 12.61; O100 -2.40 14.32 12.64; H101 4.63 7.92 13.25; H102 -3.11 4.92 13.00; H103 -1.55 14.61 12.99; O104 4.70 11.43 12.89; O105 1.03 14.79 13.01; O106 8.72 8.41 13.04; O107 -0.54 5.27 13.02; H108 8.34 7.53 13.12; H109 -0.29 5.82 13.77; Hf110 2.72 11.38 13.99; O111 3.56 9.70 14.58; H112 5.07 10.54 12.99; O114 2.87 13.25 14.55; H115 1.72 14.35 13.54; H116 3.31 13.81 15.19; O117 1.38 10.59 15.35; H118 0.42 10.70 15.36; Zr119 2.28 8.57 15.52; Cl120 2.73 8.53 17.82; Cl122 3.24 6.55 14.60; Cl123 0.01 7.92 14.94"}, "difference_spectrum": {"about": "r²SCAN+rVV10's harmonic spectrum of the moving groups alone, after the step less before, for a field along the normal, with Gaussian lines 20 cm⁻¹ wide at half height. These are its largest peaks above 1150 cm⁻¹ that come from the bands given, each as the km/mol of one line of the same height. A band that only shifts makes a loss beside a gain, though one of the two can be too low or too weak to be listed. Gases aren't included. Nor are any groups that were held, whose intensities can change by as much or more, as an adsorbate screens or turns them.", "peaks": [{"per_cm": 3928, "loss": 100, "mostly": "O–H stretch of OH on Hf"}, {"per_cm": 3861, "gain": 32, "mostly": "O–H stretch of OH on Hf"}, {"per_cm": 3805, "loss": 18, "mostly": "O–H stretch of OH on Hf"}, {"per_cm": 3777, "gain": 11, "mostly": "O–H stretch of weakly hydrogen-bonded OH on Si"}, {"per_cm": 3745, "loss": 3.2, "mostly": "O–H stretch of weakly hydrogen-bonded OH on Si"}, {"per_cm": 3695, "gain": 140, "mostly": "O–H stretch of weakly hydrogen-bonded OH on Si"}, {"per_cm": 3671, "loss": 3.2, "mostly": "O–H stretch of weakly hydrogen-bonded OH on Si"}, {"per_cm": 3634, "gain": 170, "mostly": "O–H stretch of weakly hydrogen-bonded OH on Si"}, {"per_cm": 3539, "gain": 140, "mostly": "O–H stretch of hydrogen-bonded OH on Si"}, {"per_cm": 3359, "loss": 380, "mostly": "O–H stretch of hydrogen-bonded OH on Si"}, {"per_cm": 3331, "loss": 71, "mostly": "O–H stretch of hydrogen-bonded OH on Si"}]}, "run_times": ["r²SCAN+rVV10 relaxation in VASP, after a rough warm-up in PBEsol, 2 runs (118 to 121 atoms): 1,181 to 2,145 s each on 32 vCPUs (AMD EPYC).", "r²SCAN+rVV10 force constants and dipole derivatives by finite differences in VASP, after a rough warm-up in PBEsol, 30 runs (118 to 121 atoms): 1,148 to 7,934 s each on 32 vCPUs (AMD EPYC, Intel Xeon).", "rev-vdW-DF2 relaxation in VASP, after a rough warm-up in PBEsol, 2 runs (118 to 121 atoms): 2,139 to 2,872 s each on 16 vCPUs (AMD EPYC).", "rev-vdW-DF2 force constants and dipole derivatives by finite differences in VASP, after a rough warm-up in PBEsol, 26 runs (118 to 121 atoms): 979 to 11,994 s each on 16 vCPUs (AMD EPYC, Intel Xeon).", "PBEsol relaxation in VASP, after a rough warm-up in PBEsol, 2 runs (118 to 121 atoms): 1,221 to 1,941 s each on 16 vCPUs (AMD EPYC).", "PBEsol force constants and dipole derivatives by finite differences in VASP, after a rough warm-up in PBEsol, 26 runs (118 to 121 atoms): 648 to 4,708 s each on 16 vCPUs (AMD EPYC, Intel Xeon).", "PBEsol Born charges by perturbation theory in VASP, after a rough warm-up in PBEsol, 2 runs (118 to 121 atoms): 6,245 to 12,154 s each on 16 vCPUs (AMD EPYC)."]}